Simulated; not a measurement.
{"formula": "Pd2PtZn8", "space_group": "C2/m", "property": "electric field gradients and quadrupole couplings", "method": {"name": "r²SCAN", "program": "our DFT code", "known_error": "These runs use's own PAW data, which differ from the ground state's."}, "notes": ["The gradients are for atoms at rest. Vzz is the tensor's principal value of largest size. A coupling is the size of eQVzz/h, for the isotope's tabulated quadrupole moment Q (Stone, IAEA, INDC(NDS)-0833, 2021). A site's number counts its element's sites in the structure's order.", "Spin–orbit coupling is left out, which can move the gradients at and beside Pt. In our tests it moved some heavy elements' by next to nothing, and Bi's in Bi₂Se₃ by over half.", "At Pd, Zn1, Zn2, Zn3 and Zn4, a coarser mesh of k-points may change the gradient by up to a quarter, or by 0.04 × 10²¹ V/m² where it is small.", "We haven't compared a gradient at Pt with measurement, so the known error doesn't cover it."], "caution": "Some of these results are doubtful; see the notes after them.", "values": {"sites": {"Pd": {"Vzz_1e21_V_per_m2": -1.35, "asymmetry": 0.22, "isotope": "105Pd", "quadrupole_coupling_size_MHz": 21.5, "highest_NQR_line_MHz": 6.4}, "Pt": {"Vzz_1e21_V_per_m2": -7.08, "asymmetry": 0.1, "Vzz_axis": "towards a neighbouring Zn"}, "Zn1": {"Vzz_1e21_V_per_m2": -2.93, "asymmetry": 0.64, "isotope": "67Zn", "quadrupole_coupling_size_MHz": 8.63, "highest_NQR_line_MHz": 2.42}, "Zn2": {"Vzz_1e21_V_per_m2": -4.34, "asymmetry": 0.77, "isotope": "67Zn", "quadrupole_coupling_size_MHz": 12.8, "highest_NQR_line_MHz": 3.52}, "Zn3": {"Vzz_1e21_V_per_m2": -2.96, "asymmetry": 0.14, "isotope": "67Zn", "quadrupole_coupling_size_MHz": 8.74, "highest_NQR_line_MHz": 2.61}, "Zn4": {"Vzz_1e21_V_per_m2": 3.4, "asymmetry": 0.5, "isotope": "67Zn", "quadrupole_coupling_size_MHz": 10.0, "highest_NQR_line_MHz": 2.88}}}, "structure": {"cell": {"a": 14.518, "b": 4.398, "c": 4.864, "beta": 94.88}, "sites": [["Pd", "4i", 0.3531, 0, 0.2014], ["Pt", "2a", 0, 0, 0], ["Zn", "4i", 0.0869, 0, 0.5466], ["Zn", "4i", 0.176, 0, 0.0879], ["Zn", "4i", 0.268, 0, 0.6505], ["Zn", "4i", 0.4535, 0, 0.7376]], "relaxed_in": "r²SCAN", "starting_structure": "a calculated one from the Alexandria database"}, "ground_state": {"method": "r²SCAN", "program": "our DFT code", "energy_above_hull_meV_per_atom": 57, "magnetic_order": "none"}, "notes_on_the_results": {"notes": ["At Pt, a coarser mesh of k-points changes the gradient by 13%.", "By Löwdin's projections in our DFT code, Pt's d orbitals hold 9.39 electrons, and dxy + dx²−y² − (dxz + dyz)/2 − dz² is +0.03, with z along the axis of Vzz. These counts move charge from anions to cations, so they compare only between sites with like neighbours, and to about 0.03 electron. A positive imbalance makes Vzz more positive, but uneven p orbitals, which aren't counted, often outweigh it.", "The gradient at Pd and Pt is what is left of large parts that cancel. In our repeats of gradients over 0.3 × 10²¹ V/m² that passed our other checks, our DFT code's and VASP's sizes differed by over a quarter at 3 of 36 sites of Pd."]}, "run_times": {"this_property": ["Our DFT code, r²SCAN single point with electric field gradients (11 atoms, 1,344 k-points): 2.2 min on 4 vCPUs (Intel Xeon).", "Our DFT code, r²SCAN single point with electric field gradients on a coarser k-mesh as a check (11 atoms, 648 k-points): 25 s on 4 vCPUs (Intel Xeon).", "Our DFT code, r²SCAN single point (11 atoms, 648 k-points): 21 s on 16 vCPUs (AMD EPYC).", "Together these used 16 vCPU-minutes."]}}